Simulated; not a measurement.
{"formula": "W2TeSe3", "space_group": "P3m1", "property": "electronic permittivity and Born charges", "method": {"name": "HSE06 perturbation theory, with the ions held, on the structure from r²SCAN+rVV10", "program": "dft", "known_error": "In our tests of HSE06 on 19 crystals without moments, the electronic permittivity was typically 2% from the measured one, and at worst 35% too low."}, "notes": ["The indices and the reflectance, at normal incidence, hold well below the gap and above the vibrations, and the polarisability is by Clausius and Mossotti's relation. A single permittivity is a mean over directions, and the single index and the reflectance follow from the mean electronic permittivity. The principal indices are listed lowest first, and the birefringence is their spread.", "Tensors have x along a and y in the plane of a and b, and a Born tensor is that of the atom at its site's listed position, with a row for each direction of the field. An element's sites are numbered in the structure's order.", "The structure's stability wasn't tested in HSE06.", "The values leave out spin–orbit coupling.", "The remaining notes are on the crystal's structure and ground state.", "Without spin–orbit coupling, a narrow gap in r²SCAN+rVV10 of a compound of Sb, Te, Hg or Tl can be too wide as well as too narrow."], "caution": "Some of these results are doubtful; see the notes after them.", "structure": {"cell": {"a": 3.356, "c": 13.418}, "sites": [["W", "1a", 0, 0, 0], ["W", "1b", "1/3", "2/3", 0.4844], ["Te", "1a", 0, 0, 0.6248], ["Se", "1a", 0, 0, 0.3627], ["Se", "1b", "1/3", "2/3", 0.1227], ["Se", "1b", "1/3", "2/3", 0.8774]], "relaxed_in": "r²SCAN+rVV10", "starting_structure": "a calculated one from the Alexandria database"}, "values": {"electronic_permittivity": 12.1, "refractive_index": 3.48, "principal_refractive_indices": [2.553, 3.864, 3.864], "birefringence": 1.311, "reflectance_below_the_gap": 0.307, "electronic_polarisability_Å3_per_formula_unit": 24.6, "electronic_permittivity_tensor": [[14.9, 0, 0], [0, 14.9, 0], [0, 0, 6.52]], "born_charges_e": [{"site": "W1", "mean": -1.02, "tensor": [[-1.18, 0, 0], [0, -1.18, 0], [0, 0, -0.7]]}, {"site": "W2", "mean": -1.61, "tensor": [[-2.03, 0, 0], [0, -2.03, 0], [0, 0, -0.75]]}, {"site": "Te", "mean": 1.12, "tensor": [[1.43, 0, 0], [0, 1.43, 0], [0, 0, 0.49]]}, {"site": "Se1", "mean": 0.48, "tensor": [[0.6, 0, 0], [0, 0.6, 0], [0, 0, 0.24]]}, {"site": "Se2", "mean": 0.56, "tensor": [[0.6, 0, 0], [0, 0.6, 0], [0, 0, 0.46]]}, {"site": "Se3", "mean": 0.47, "tensor": [[0.58, 0, 0], [0, 0.58, 0], [0, 0, 0.26]]}]}, "ground_state": {"method": "r²SCAN+rVV10", "program": "dft", "energy_above_hull_meV_per_atom": 32, "magnetic_order": "none"}, "notes_on_the_results": {"notes": ["Those differ slightly, which adds to the error of any difference between the runs, and can by itself fail a check.", "The field's k-mesh was a little too coarse. So HSE06's response is corrected by two thirds of the change that r²SCAN shows from that mesh to a converged one, since HSE06's electronic permittivity changed by about that share in our tests. Uncorrected, the mean electronic permittivity is 11.98.", "Where the gap without exact exchange is narrow or closed, as it is here, HSE06's electronic permittivity can be far off.", "The remaining notes are on the crystal's structure and ground state.", "Learned potentials relaxed some other structures of this formula and put them higher, and DFT didn't calculate them, so one may still be lower."]}, "run_times": {"this_property": ["HSE06 single point (6 atoms, 98 k-points): 42 s on 16 vCPUs (Intel Xeon).", "HSE06 DFPT permittivity and Born charges with their ground state (6 atoms, 98 k-points): 9.6 min on 16 vCPUs (Intel Xeon).", "r²SCAN DFPT permittivity and Born charges with their ground state (6 atoms, 98 k-points): 90 s on 4 vCPUs (Intel Xeon).", "r²SCAN DFPT permittivity and Born charges with their ground state (6 atoms, 225 k-points, further k-points of its own for the field's response): 14 s on 16 vCPUs (AMD EPYC).", "Together these used 2.9 vCPU-hours."]}}